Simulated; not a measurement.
{"formula": "KLuBeSe3", "space_group": "Cmcm", "property": "band gap", "method": {"name": "HSE06, without phonons or spin–orbit coupling, but for the values that name the coupling", "program": "dft", "known_error": "In our tests on 150 semiconductors to which it gave 1 to 4 eV, HSE06 missed the measured gap by 0.3 eV on average, and was up to about 1 eV too narrow in ionic ones."}, "notes": ["In our tests on 16 gaps under 4 eV, HSE06 with the coupling was 0.2 eV narrower than measured on average, and it can be 1 eV narrower in an ionic crystal.", "Coordinates of k are in the reciprocal axes of the conventional cell."], "structure": {"cell": {"a": 3.933, "b": 14.36, "c": 10.554}, "sites": [["K", "4c", 0, 0.2582, 0.25], ["Lu", "4a", 0, 0, 0], ["Be", "4c", 0, 0.5403, 0.25], ["Se", "4c", 0, 0.9423, 0.25], ["Se", "8f", 0, 0.375, 0.5736]], "relaxed_in": "r²SCAN+rVV10", "starting_structure": "a calculated one from the Open Quantum Materials Database"}, "values": {"band_gap_eV": 2.94, "gap_type": "indirect", "valence_top_at": "Γ", "conduction_bottom_at": "zone-boundary point k = (0, 1, 0)", "least_direct_gap_eV": 3.07, "least_direct_gap_at": "zone-boundary point k = (0, 1, 0)", "band_gap_with_spin_orbit_eV": 2.86}, "ground_state": {"method": "r²SCAN+rVV10", "program": "dft", "energy_above_hull_meV_per_atom": 39, "band_gap_eV": 2.45, "magnetic_order": "none"}, "notes_on_the_results": {"notes": ["The gap with spin–orbit coupling is HSE06's, less the 0.08 eV that the coupling takes from the gap in r²SCAN on this structure."]}, "run_times": {"this_property": ["HSE06 single point with band energies (12 atoms, 48 k-points, bands at 1 k-point): 19 s on 16 vCPUs (AMD EPYC).", "r²SCAN single point, 2 runs (12 atoms): 15 s (48 k-points) and 35 s (144 k-points) on 4 vCPUs (Intel Xeon).", "r²SCAN single point with band energies (12 atoms, 48 k-points, bands at 66 k-points): 14 s on 16 vCPUs (Intel Xeon).", "r²SCAN single point with band energies, 2 runs (12 atoms, 48 k-points): 16 s (bands at 7 k-points) and 27 s (bands at 23 k-points) on 4 vCPUs (Intel Xeon).", "r²SCAN+SOC single point with band energies (12 atoms, 48 k-points, with a search for the band edges over many further k-points): 29 s on 16 vCPUs (Intel Xeon).", "Together these used 23 vCPU-minutes.", "Of these, the runs added for a study of the band edges with spin–orbit coupling (methods run: r²SCAN, r²SCAN+SOC) used 18 vCPU-minutes.", "A calculation may also rest on runs that weren't added for it."]}}